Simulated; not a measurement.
{"material": "amorphous Ga₀.₇Y₀.₃O₁.₅ on GaAs", "family": "amorphous insulators on silicon, germanium and other cubic channels", "design": {"channel": "GaAs", "host": "Ga", "guest": "Y", "share": 0.3, "nitrogen": 0}, "what": "one periodic stack of amorphous Ga₀.₇Y₀.₃O₁.₅ and GaAs(001), with two interfaces", "formula": "Ga90Y18As40O102", "method": "A stack is periodic, with two abrupt interfaces on GaAs(001), and has no native oxide, interlayer, hydrogen or fixed charge. Both of the channel's faces end in Ga. The insulator has just enough extra anions to take the electrons of the faces' cut bonds. The insulator was melted and quenched between the faces by the learned potential PET-MAD, with every mass set to 25 u, under restraints that keep the channel whole, its back bonds free of anions, the anions apart and the film unpolarised. Then r²SCAN relaxed it for up to about eight steps at one k-point, with the channel's inner planes held, and lined up the two sides by the potentials at their atoms. The insulator's edges are medians over 6 cells of the glass alone, which PET-MAD quenched and r²SCAN relaxed. They are from PBE0 with 1/ε∞ of exact exchange, in one snapshot of PET-MAD's zero-point and 300 K vibrations. The channel's edges are HSE06's at r²SCAN's lattice, with the valence edge raised as spin–orbit coupling raises r²SCAN's. The code is our DFT code, but for the channel's lattice and spin–orbit shift and the glass's ε∞, which are VASP's.", "check_against_measurements": {"summary": "This method failed its check, against internal photoemission from one group on 12 channels and photoemission from seven groups on silicon. Between channels, a change in the insulator's conduction edge over the channel's valence edge was 0.68 eV off (root mean square), where 0.5 was allowed and predicting no change gives 0.70. A change of insulator was 0.69 eV off for electrons, against 0.64, and 0.87 for holes, against 0.92. Without silica, both were about twice as far off as predicting no change. Against internal photoemission, the conduction edges of insulators other than silica lay 0.5 eV too low on silicon, on average, and 0.5 eV too high on germanium. Barriers for holes were 0.7 eV too high on average, and Al₂O₃'s and HfO₂'s on silicon 0.9 to 2.3 eV too high. Nine of the alloy channels weren't compared, SiGe among them. The channel's gap, which the barrier for electrons subtracts, is unchecked, as are the density, the permittivity and the bonds.", "properties": {}}, "caveats": ["The potential feels no long-range field, and it sets where the ions near the interface end up, and so the interface's dipole. Melting eight pairs again in r²SCAN moved their mean barriers by up to 0.7 eV, and the standard errors leave that out.", "A stack has a gap if r²SCAN gives it over 0.3 eV at its one k-point. The others are averaged in, and the mean is unsound if they are the majority.", "By our own rule, a cell is partly crystallised if its cations' strongest Bragg peak is over half a perfect crystal's. Glassy ones have 0.15 to 0.4 of it, and some lie between.", "The hybrid's gaps of these glasses can miss those of real films by about 2 eV either way. Silica's is 9.9 eV against a measured 8.9 (Afanas'ev and Stesmans, 2000)."], "this_stack": {"electron_barrier_ev": 0.832, "hole_barrier_ev": 3.148, "r2scan_gap_at_one_k_point_ev": 1.581}, "mean_of_all_stacks": {"electron_barrier_ev": 0.783, "hole_barrier_ev": 3.196, "percent_with_a_gap": 100.0}, "partly_crystallised": false, "strongest_bragg_peak_of_the_cations": 0.162, "mean_atom_of_the_channel_faces": {"bonds_to_insulator_anions": 2.0, "bonds_to_insulator_cations": 0.062, "bonds_along_the_face": 0.0, "share_with_under_four_bonds": 0.062}, "largest_force_left_ev_angstrom": 0.092, "quench_ps": 14.4, "structure_from_learned_potential": {"lattice_angstrom": [[11.336, 0.0, 0.0], [0.0, 11.336, 0.0], [0.0, 0.0, 33.299]], "sites_fractional": [["Ga", 0.0093, 0.9901, 0.4228], ["Ga", 0.2663, 0.289, 0.427], ["Ga", 0.0301, 0.5359, 0.4241], ["Ga", 0.2488, 0.749, 0.4138], ["Ga", 0.4547, 0.9732, 0.4239], ["Ga", 0.7482, 0.2483, 0.4323], ["Ga", 0.5104, 0.4509, 0.4412], ["Ga", 0.7848, 0.7794, 0.427], ["As", 0.1312, 0.3897, 0.3823], ["As", 0.3621, 0.129, 0.3847], ["As", 0.1247, 0.8768, 0.3751], ["As", 0.3898, 0.6081, 0.3882], ["As", 0.6257, 0.3664, 0.3863], ["As", 0.8788, 0.1291, 0.3873], ["As", 0.6274, 0.8818, 0.3879], ["As", 0.8744, 0.6283, 0.3834], ["Ga", 0.0018, 0.2524, 0.3422], ["Ga", 0.2516, 0.0045, 0.3383], ["Ga", 0.9969, 0.7479, 0.3384], ["Ga", 0.2602, 0.5072, 0.3402], ["Ga", 0.4973, 0.2465, 0.3421], ["Ga", 0.7514, 0.0058, 0.3425], ["Ga", 0.5031, 0.7457, 0.3441], ["Ga", 0.748, 0.4981, 0.3422], ["As", 0.125, 0.125, 0.2979], ["As", 0.375, 0.375, 0.2979], ["As", 0.125, 0.625, 0.2979], ["As", 0.375, 0.875, 0.2979], ["As", 0.625, 0.125, 0.2979], ["As", 0.875, 0.375, 0.2979], ["As", 0.625, 0.625, 0.2979], ["As", 0.875, 0.875, 0.2979], ["Ga", 0.0, 0.0, 0.2553], ["Ga", 0.25, 0.25, 0.2553], ["Ga", 0.0, 0.5, 0.2553], ["Ga", 0.25, 0.75, 0.2553], ["Ga", 0.5, 0.0, 0.2553], ["Ga", 0.75, 0.25, 0.2553], ["Ga", 0.5, 0.5, 0.2553], ["Ga", 0.75, 0.75, 0.2553], ["As", 0.125, 0.375, 0.2128], ["As", 0.375, 0.125, 0.2128], ["As", 0.125, 0.875, 0.2128], ["As", 0.375, 0.625, 0.2128], ["As", 0.625, 0.375, 0.2128], ["As", 0.875, 0.125, 0.2128], ["As", 0.625, 0.875, 0.2128], ["As", 0.875, 0.625, 0.2128], ["Ga", 0.0, 0.25, 0.1702], ["Ga", 0.25, 0.0, 0.1702], ["Ga", 0.0, 0.75, 0.1702], ["Ga", 0.25, 0.5, 0.1702], ["Ga", 0.5, 0.25, 0.1702], ["Ga", 0.75, 0.0, 0.1702], ["Ga", 0.5, 0.75, 0.1702], ["Ga", 0.75, 0.5, 0.1702], ["As", 0.125, 0.125, 0.1277], ["As", 0.375, 0.375, 0.1277], ["As", 0.125, 0.625, 0.1277], ["As", 0.375, 0.875, 0.1277], ["As", 0.625, 0.125, 0.1277], ["As", 0.875, 0.375, 0.1277], ["As", 0.625, 0.625, 0.1277], ["As", 0.875, 0.875, 0.1277], ["Ga", 0.9962, 0.0004, 0.0861], ["Ga", 0.2452, 0.2575, 0.0865], ["Ga", 0.0026, 0.4966, 0.0821], ["Ga", 0.2575, 0.7421, 0.0842], ["Ga", 0.5017, 0.9958, 0.0846], ["Ga", 0.755, 0.2518, 0.085], ["Ga", 0.4986, 0.5038, 0.0862], ["Ga", 0.7515, 0.7525, 0.0815], ["As", 0.1344, 0.3714, 0.036], ["As", 0.3796, 0.1374, 0.0499], ["As", 0.128, 0.8732, 0.0469], ["As", 0.386, 0.6177, 0.0373], ["As", 0.6281, 0.3853, 0.0455], ["As", 0.8774, 0.1256, 0.0415], ["As", 0.6212, 0.8778, 0.0362], ["As", 0.8792, 0.6225, 0.0388], ["Ga", 0.028, 0.2169, 0.9969], ["Ga", 0.2485, 0.0155, 0.0128], ["Ga", 0.0124, 0.7595, 0.0012], ["Ga", 0.3021, 0.4565, 0.9943], ["Ga", 0.5075, 0.252, 0.0067], ["Ga", 0.7165, 0.0417, 0.9991], ["Ga", 0.5272, 0.7242, 0.9913], ["Ga", 0.7242, 0.5165, 0.9978], ["O", 0.187, 0.1504, 0.5413], ["Y", 0.0969, 0.8443, 0.711], ["O", 0.4159, 0.1673, 0.8744], ["Ga", 0.423, 0.6601, 0.897], ["O", 0.5644, 0.3725, 0.8175], ["Y", 0.3313, 0.6688, 0.7246], ["O", 0.1864, 0.4808, 0.7046], ["O", 0.1197, 0.8476, 0.5923], ["O", 0.8997, 0.5871, 0.7143], ["O", 0.4903, 0.5632, 0.6978], ["O", 0.8858, 0.8676, 0.729], ["O", 0.5797, 0.2866, 0.7233], ["O", 0.2392, 0.6614, 0.5652], ["O", 0.6692, 0.93, 0.5293], ["Ga", 0.0301, 0.7671, 0.4766], ["O", 0.6166, 0.9931, 0.8349], ["Ga", 0.4465, 0.1952, 0.7456], ["Ga", 0.8749, 0.5941, 0.6592], ["O", 0.8283, 0.8509, 0.8952], ["O", 0.3689, 0.9345, 0.9911], ["Y", 0.3436, 0.2568, 0.5186], ["Ga", 0.0663, 0.0936, 0.5093], ["O", 0.6728, 0.648, 0.5514], ["O", 0.3446, 0.4373, 0.5381], ["Ga", 0.5999, 0.0747, 0.504], ["O", 0.1266, 0.2524, 0.6686], ["Ga", 0.1555, 0.5956, 0.9228], ["Ga", 0.5475, 0.6862, 0.8018], ["Y", 0.3062, 0.8082, 0.6152], ["O", 0.1467, 0.6863, 0.7519], ["Y", 0.8041, 0.7079, 0.7589], ["O", 0.4163, 0.5985, 0.7862], ["O", 0.759, 0.1375, 0.5541], ["O", 0.5071, 0.7396, 0.8542], ["O", 0.9451, 0.6326, 0.7951], ["O", 0.0188, 0.0174, 0.9016], ["Ga", 0.4814, 0.4077, 0.7102], ["Ga", 0.8995, 0.955, 0.9303], ["Ga", 0.2257, 0.8496, 0.8676], ["O", 0.8315, 0.8507, 0.8073], ["Ga", 0.8307, 0.8628, 0.6758], ["O", 0.0518, 0.6719, 0.9558], ["O", 0.4676, 0.023, 0.4781], ["Y", 0.5949, 0.5994, 0.6428], ["Ga", 0.9199, 0.8139, 0.8507], ["O", 0.7606, 0.7208, 0.6596], ["Ga", 0.8988, 0.042, 0.7439], ["O", 0.5765, 0.5081, 0.487], ["O", 0.0577, 0.4768, 0.9034], ["O", 0.1365, 0.0954, 0.9801], ["O", 0.9637, 0.2617, 0.9467], ["O", 0.3745, 0.3351, 0.6749], ["O", 0.9729, 0.6908, 0.5222], ["O", 0.4925, 0.4777, 0.6049], ["O", 0.1084, 0.0518, 0.4589], ["O", 0.7367, 0.7135, 0.4746], ["O", 0.9545, 0.6732, 0.8768], ["Ga", 0.3416, 0.0997, 0.8315], ["O", 0.5301, 0.1868, 0.5383], ["O", 0.9408, 0.3056, 0.6235], ["O", 0.7532, 0.4425, 0.9482], ["Y", 0.7629, 0.2373, 0.9314], ["O", 0.4606, 0.1431, 0.7964], ["Y", 0.4896, 0.569, 0.5414], ["O", 0.121, 0.5079, 0.8111], ["O", 0.6293, 0.1737, 0.9819], ["Y", 0.1209, 0.2542, 0.5958], ["O", 0.7061, 0.9576, 0.6655], ["Y", 0.3428, 0.8845, 0.5065], ["Ga", 0.419, 0.4374, 0.8019], ["Y", 0.0361, 0.496, 0.7482], ["O", 0.0945, 0.405, 0.5494], ["O", 0.3778, 0.3651, 0.7532], ["Ga", 0.2293, 0.3118, 0.7066], ["Ga", 0.0663, 0.3163, 0.9076], ["O", 0.2286, 0.4469, 0.6162], ["O", 0.2373, 0.6916, 0.6658], ["O", 0.4776, 0.7508, 0.5153], ["Ga", 0.1261, 0.1421, 0.7654], ["O", 0.1891, 0.2959, 0.4757], ["Ga", 0.694, 0.9368, 0.7912], ["Ga", 0.3799, 0.3733, 0.6212], ["O", 0.7357, 0.0518, 0.7556], ["O", 0.4053, 0.3324, 0.4546], ["O", 0.1608, 0.8248, 0.5041], ["Y", 0.6687, 0.1324, 0.6908], ["Ga", 0.1728, 0.3361, 0.8175], ["Ga", 0.1003, 0.7491, 0.5504], ["O", 0.363, 0.9469, 0.5684], ["Y", 0.8529, 0.6893, 0.9324], ["O", 0.4885, 0.515, 0.8976], ["O", 0.2716, 0.499, 0.9418], ["O", 0.2959, 0.8652, 0.72], ["O", 0.0308, 0.308, 0.8504], ["Ga", 0.7981, 0.3626, 0.6085], ["O", 0.5177, 0.9552, 0.9108], ["Ga", 0.1033, 0.6762, 0.8052], ["Y", 0.7877, 0.5349, 0.5057], ["O", 0.79, 0.0547, 0.9495], ["Ga", 0.3946, 0.9096, 0.9398], ["O", 0.3461, 0.8579, 0.4396], ["O", 0.4365, 0.7451, 0.9442], ["Ga", 0.8033, 0.2562, 0.516], ["Y", 0.3814, 0.3343, 0.906], ["Ga", 0.9937, 0.937, 0.6076], ["Ga", 0.6395, 0.7687, 0.5147], ["Ga", 0.1571, 0.5511, 0.6542], ["Y", 0.6397, 0.8867, 0.6102], ["Ga", 0.3822, 0.07, 0.6038], ["O", 0.9643, 0.2286, 0.5092], ["O", 0.2585, 0.6922, 0.8869], ["O", 0.4064, 0.3391, 0.9747], ["O", 0.8719, 0.1388, 0.6975], ["O", 0.0148, 0.5855, 0.6339], ["Ga", 0.8968, 0.2354, 0.8241], ["Y", 0.5903, 0.1892, 0.846], ["Ga", 0.1519, 0.0745, 0.9242], ["O", 0.6812, 0.2572, 0.6276], ["Ga", 0.8227, 0.9872, 0.5456], ["O", 0.984, 0.8703, 0.6587], ["Ga", 0.2146, 0.5031, 0.5624], ["O", 0.2003, 0.2278, 0.9114], ["Y", 0.9453, 0.5028, 0.8488], ["O", 0.7783, 0.3585, 0.472], ["O", 0.2791, 0.1525, 0.7292], ["O", 0.3407, 0.2303, 0.5951], ["Ga", 0.506, 0.905, 0.8603], ["O", 0.8484, 0.384, 0.801], ["O", 0.6605, 0.6468, 0.97], ["O", 0.49, 0.0705, 0.7105], ["O", 0.5921, 0.3045, 0.9037], ["O", 0.0699, 0.0181, 0.7356], ["O", 0.3133, 0.9904, 0.6469], ["O", 0.3141, 0.385, 0.8404], ["O", 0.5465, 0.0593, 0.6119], ["O", 0.9235, 0.8592, 0.4467], ["O", 0.833, 0.9087, 0.5939], ["O", 0.6143, 0.8047, 0.7713], ["O", 0.787, 0.2106, 0.8634], ["Ga", 0.978, 0.1865, 0.6607], ["O", 0.9003, 0.8418, 0.9716], ["O", 0.5006, 0.7557, 0.6205], ["O", 0.1249, 0.313, 0.7604], ["Ga", 0.0553, 0.361, 0.4975], ["O", 0.7838, 0.3855, 0.5528], ["O", 0.9734, 0.9782, 0.5318], ["Ga", 0.6234, 0.1792, 0.5845], ["O", 0.0283, 0.0907, 0.6176], ["O", 0.7487, 0.5035, 0.8677], ["Ga", 0.343, 0.011, 0.7012], ["O", 0.246, 0.9402, 0.9142], ["O", 0.2012, 0.1614, 0.8151], ["O", 0.3463, 0.9315, 0.8394], ["O", 0.7195, 0.1398, 0.4749], ["Ga", 0.6398, 0.462, 0.9064], ["O", 0.1193, 0.6695, 0.4411], ["O", 0.0966, 0.818, 0.8341], ["O", 0.9596, 0.1367, 0.7871], ["O", 0.9786, 0.4836, 0.4734], ["O", 0.6744, 0.5882, 0.7895], ["Ga", 0.7041, 0.4512, 0.8154], ["O", 0.7615, 0.4956, 0.6377]]}, "structure_after_r2scan": {"lattice_angstrom": [[11.336, 0.0, 0.0], [0.0, 11.336, 0.0], [0.0, 0.0, 33.299]], "sites_fractional": [["Ga", 0.0042, 0.9841, 0.4233], ["Ga", 0.2627, 0.2851, 0.4263], ["Ga", 0.0259, 0.5298, 0.4236], ["Ga", 0.2453, 0.7438, 0.4134], ["Ga", 0.449, 0.9691, 0.4237], ["Ga", 0.7438, 0.2439, 0.432], ["Ga", 0.5048, 0.4475, 0.4408], ["Ga", 0.7793, 0.774, 0.4267], ["As", 0.129, 0.3866, 0.3816], ["As", 0.3599, 0.1264, 0.3845], ["As", 0.1219, 0.8745, 0.3754], ["As", 0.3883, 0.6048, 0.3883], ["As", 0.6231, 0.3637, 0.3861], ["As", 0.8773, 0.1263, 0.3877], ["As", 0.6243, 0.8803, 0.3882], ["As", 0.8712, 0.6248, 0.3832], ["Ga", 1.0, 0.2499, 0.3422], ["Ga", 0.2495, 0.0024, 0.3383], ["Ga", 0.9944, 0.7454, 0.3386], ["Ga", 0.2585, 0.5057, 0.34], ["Ga", 0.4955, 0.2448, 0.3419], ["Ga", 0.7497, 0.0039, 0.3427], ["Ga", 0.5014, 0.7445, 0.3441], ["Ga", 0.7456, 0.4954, 0.342], ["As", 0.125, 0.125, 0.2979], ["As", 0.375, 0.375, 0.2979], ["As", 0.125, 0.625, 0.2979], ["As", 0.375, 0.875, 0.2979], ["As", 0.625, 0.125, 0.2979], ["As", 0.875, 0.375, 0.2979], ["As", 0.625, 0.625, 0.2979], ["As", 0.875, 0.875, 0.2979], ["Ga", 0.0, 0.0, 0.2553], ["Ga", 0.25, 0.25, 0.2553], ["Ga", 0.0, 0.5, 0.2553], ["Ga", 0.25, 0.75, 0.2553], ["Ga", 0.5, 0.0, 0.2553], ["Ga", 0.75, 0.25, 0.2553], ["Ga", 0.5, 0.5, 0.2553], ["Ga", 0.75, 0.75, 0.2553], ["As", 0.125, 0.375, 0.2128], ["As", 0.375, 0.125, 0.2128], ["As", 0.125, 0.875, 0.2128], ["As", 0.375, 0.625, 0.2128], ["As", 0.625, 0.375, 0.2128], ["As", 0.875, 0.125, 0.2128], ["As", 0.625, 0.875, 0.2128], ["As", 0.875, 0.625, 0.2128], ["Ga", 0.0, 0.25, 0.1702], ["Ga", 0.25, 0.0, 0.1702], ["Ga", 0.0, 0.75, 0.1702], ["Ga", 0.25, 0.5, 0.1702], ["Ga", 0.5, 0.25, 0.1702], ["Ga", 0.75, 0.0, 0.1702], ["Ga", 0.5, 0.75, 0.1702], ["Ga", 0.75, 0.5, 0.1702], ["As", 0.125, 0.125, 0.1277], ["As", 0.375, 0.375, 0.1277], ["As", 0.125, 0.625, 0.1277], ["As", 0.375, 0.875, 0.1277], ["As", 0.625, 0.125, 0.1277], ["As", 0.875, 0.375, 0.1277], ["As", 0.625, 0.625, 0.1277], ["As", 0.875, 0.875, 0.1277], ["Ga", 0.9965, 0.9995, 0.0858], ["Ga", 0.2443, 0.2578, 0.0865], ["Ga", 0.0022, 0.4968, 0.0819], ["Ga", 0.2572, 0.7419, 0.0841], ["Ga", 0.5017, 0.9952, 0.0847], ["Ga", 0.7547, 0.2517, 0.085], ["Ga", 0.498, 0.5039, 0.086], ["Ga", 0.7507, 0.7517, 0.0812], ["As", 0.1313, 0.37, 0.0357], ["As", 0.3783, 0.1361, 0.0501], ["As", 0.1269, 0.8713, 0.0462], ["As", 0.3829, 0.6157, 0.0368], ["As", 0.6263, 0.3833, 0.0454], ["As", 0.8754, 0.1244, 0.0414], ["As", 0.6193, 0.8764, 0.0359], ["As", 0.8767, 0.6203, 0.0379], ["Ga", 0.0238, 0.2157, 0.9964], ["Ga", 0.2473, 0.0148, 0.0127], ["Ga", 0.0101, 0.7581, 0.0005], ["Ga", 0.2984, 0.4533, 0.9942], ["Ga", 0.5042, 0.2506, 0.0064], ["Ga", 0.7143, 0.0409, 0.9994], ["Ga", 0.5237, 0.7225, 0.9915], ["Ga", 0.7197, 0.513, 0.9968], ["O", 0.1793, 0.1436, 0.5419], ["Y", 0.0856, 0.8357, 0.7087], ["O", 0.4033, 0.1587, 0.8742], ["Ga", 0.4136, 0.6525, 0.8972], ["O", 0.5529, 0.3598, 0.8156], ["Y", 0.3173, 0.6605, 0.7244], ["O", 0.1714, 0.4716, 0.7048], ["O", 0.1087, 0.8358, 0.5921], ["O", 0.8836, 0.5737, 0.7141], ["O", 0.4776, 0.5541, 0.6978], ["O", 0.8741, 0.8582, 0.7274], ["O", 0.5664, 0.2767, 0.7226], ["O", 0.2315, 0.6521, 0.5649], ["O", 0.6597, 0.9233, 0.527], ["Ga", 0.0254, 0.7584, 0.4754], ["O", 0.6028, 0.983, 0.8331], ["Ga", 0.4346, 0.1847, 0.7452], ["Ga", 0.8616, 0.585, 0.6589], ["O", 0.8253, 0.8548, 0.8953], ["O", 0.3679, 0.9375, 0.9896], ["Y", 0.3348, 0.2488, 0.5179], ["Ga", 0.0574, 0.085, 0.5113], ["O", 0.6641, 0.6425, 0.5508], ["O", 0.3375, 0.4291, 0.5378], ["Ga", 0.5908, 0.07, 0.503], ["O", 0.115, 0.244, 0.6685], ["Ga", 0.1474, 0.5891, 0.9229], ["Ga", 0.5374, 0.6737, 0.801], ["Y", 0.2943, 0.7989, 0.6146], ["O", 0.1338, 0.6805, 0.751], ["Y", 0.7919, 0.6985, 0.7577], ["O", 0.4055, 0.5873, 0.7852], ["O", 0.7481, 0.1302, 0.5538], ["O", 0.4955, 0.7291, 0.853], ["O", 0.932, 0.622, 0.7943], ["O", 0.0148, 0.024, 0.9012], ["Ga", 0.4685, 0.3986, 0.7102], ["Ga", 0.8983, 0.9579, 0.93], ["Ga", 0.2127, 0.8414, 0.8679], ["O", 0.8182, 0.8406, 0.8064], ["Ga", 0.8196, 0.8559, 0.6738], ["O", 0.0432, 0.671, 0.9539], ["O", 0.4567, 0.0208, 0.4778], ["Y", 0.5828, 0.5911, 0.6432], ["Ga", 0.9042, 0.8036, 0.8503], ["O", 0.749, 0.712, 0.6595], ["Ga", 0.8877, 0.0316, 0.7429], ["O", 0.5704, 0.5022, 0.4872], ["O", 0.0528, 0.4722, 0.9012], ["O", 0.1338, 0.095, 0.9801], ["O", 0.9559, 0.2621, 0.9468], ["O", 0.3613, 0.3276, 0.6748], ["O", 0.9656, 0.6826, 0.5208], ["O", 0.4817, 0.4698, 0.6052], ["O", 0.1003, 0.0383, 0.4618], ["O", 0.7283, 0.7058, 0.4735], ["O", 0.9222, 0.6615, 0.8767], ["Ga", 0.3286, 0.0918, 0.8314], ["O", 0.5207, 0.1811, 0.5376], ["O", 0.9294, 0.2971, 0.6233], ["O", 0.7397, 0.4371, 0.947], ["Y", 0.7548, 0.2333, 0.9307], ["O", 0.4472, 0.1341, 0.7961], ["Y", 0.4818, 0.5618, 0.5412], ["O", 0.1078, 0.4983, 0.8098], ["O", 0.6257, 0.1713, 0.9818], ["Y", 0.1105, 0.2475, 0.5956], ["O", 0.6918, 0.9482, 0.6651], ["Y", 0.3348, 0.8787, 0.5058], ["Ga", 0.4076, 0.4269, 0.8013], ["Y", 0.0171, 0.4808, 0.7481], ["O", 0.0878, 0.3957, 0.5484], ["O", 0.3647, 0.3548, 0.7527], ["Ga", 0.2166, 0.3033, 0.7067], ["Ga", 0.0582, 0.3116, 0.9069], ["O", 0.2177, 0.4389, 0.616], ["O", 0.2252, 0.6825, 0.6654], ["O", 0.4682, 0.7437, 0.5148], ["Ga", 0.1142, 0.1316, 0.7652], ["O", 0.182, 0.2859, 0.4745], ["Ga", 0.6814, 0.9264, 0.7899], ["Ga", 0.3693, 0.3649, 0.6211], ["O", 0.7244, 0.0413, 0.7545], ["O", 0.3991, 0.33, 0.4543], ["O", 0.1537, 0.8166, 0.504], ["Y", 0.6576, 0.1232, 0.6903], ["Ga", 0.1609, 0.3286, 0.8169], ["Ga", 0.0929, 0.7387, 0.5497], ["O", 0.3526, 0.9375, 0.5682], ["Y", 0.841, 0.6953, 0.9344], ["O", 0.4791, 0.5076, 0.8967], ["O", 0.2653, 0.4957, 0.9419], ["O", 0.2839, 0.856, 0.7192], ["O", 0.0191, 0.2996, 0.8501], ["Ga", 0.7865, 0.3539, 0.6085], ["O", 0.5073, 0.9456, 0.9084], ["Ga", 0.0894, 0.6666, 0.8036], ["Y", 0.7801, 0.5284, 0.5054], ["O", 0.7859, 0.0535, 0.9495], ["Ga", 0.3869, 0.9016, 0.9389], ["O", 0.3424, 0.8528, 0.4391], ["O", 0.4309, 0.7381, 0.9442], ["Ga", 0.7945, 0.2496, 0.5159], ["Y", 0.3727, 0.3274, 0.906], ["Ga", 0.9829, 0.9311, 0.6042], ["Ga", 0.6302, 0.7609, 0.5132], ["Ga", 0.1449, 0.5415, 0.6543], ["Y", 0.6251, 0.878, 0.6098], ["Ga", 0.3699, 0.0616, 0.6033], ["O", 0.9557, 0.2199, 0.5094], ["O", 0.2502, 0.6863, 0.8872], ["O", 0.4018, 0.3365, 0.9745], ["O", 0.8605, 0.1296, 0.6968], ["O", 0.0028, 0.5782, 0.6346], ["Ga", 0.8867, 0.2258, 0.8233], ["Y", 0.5781, 0.1785, 0.846], ["Ga", 0.1495, 0.0721, 0.9245], ["O", 0.6705, 0.2475, 0.6274], ["Ga", 0.8092, 0.9792, 0.546], ["O", 0.9721, 0.8667, 0.6567], ["Ga", 0.2072, 0.4939, 0.5619], ["O", 0.1939, 0.2263, 0.9115], ["Y", 0.9313, 0.494, 0.8485], ["O", 0.7724, 0.353, 0.4721], ["O", 0.2679, 0.1422, 0.7288], ["O", 0.3311, 0.2224, 0.5951], ["Ga", 0.4921, 0.8946, 0.8581], ["O", 0.8416, 0.3736, 0.7981], ["O", 0.6591, 0.6481, 0.9705], ["O", 0.4788, 0.0602, 0.7101], ["O", 0.5805, 0.2943, 0.9033], ["O", 0.0589, 0.0083, 0.7348], ["O", 0.3019, 0.981, 0.6464], ["O", 0.3023, 0.3765, 0.8398], ["O", 0.5344, 0.051, 0.6108], ["O", 0.9179, 0.8527, 0.4467], ["O", 0.8174, 0.8995, 0.5938], ["O", 0.6026, 0.7931, 0.7704], ["O", 0.775, 0.2027, 0.8618], ["Ga", 0.9673, 0.1765, 0.66], ["O", 0.9002, 0.8463, 0.9718], ["O", 0.4884, 0.746, 0.6206], ["O", 0.1124, 0.3019, 0.7598], ["Ga", 0.0483, 0.3513, 0.4964], ["O", 0.7729, 0.378, 0.5528], ["O", 0.9655, 0.9746, 0.5381], ["Ga", 0.6119, 0.1715, 0.5841], ["O", 0.0195, 0.0834, 0.617], ["O", 0.7366, 0.4824, 0.8647], ["Ga", 0.3316, 0.0016, 0.7006], ["O", 0.236, 0.9324, 0.9143], ["O", 0.1886, 0.1534, 0.8147], ["O", 0.3311, 0.9226, 0.8384], ["O", 0.7112, 0.1352, 0.4742], ["Ga", 0.6292, 0.4517, 0.9044], ["O", 0.1158, 0.663, 0.4402], ["O", 0.0813, 0.8016, 0.8362], ["O", 0.9482, 0.1258, 0.7864], ["O", 0.9735, 0.4751, 0.4723], ["O", 0.6638, 0.5763, 0.7881], ["Ga", 0.6941, 0.4364, 0.8123], ["O", 0.7485, 0.4863, 0.6375]]}, "definitions": "The barrier for holes is the channel's valence edge less the insulator's, and that for electrons is the insulator's conduction edge less the channel's. By our own rule, the glass's valence edge passes over one filled level for every 20 anions, which in oxides usually puts it 0.2 to 0.7 eV under the highest, and with nitrogen can put it further. Its conduction edge passes over up to as many empty levels that are spread over fewer than ten atoms.", "run_times": ["r²SCAN and HSE06 on the channel's crystal in our DFT code (8 atoms): 46 s on 16 vCPUs (Intel Xeon).", "melt, quench and vibrations of the glass with PET-MAD, 6 runs (115 atoms): 2,493 to 2,581 s each on 4 vCPUs (AMD EPYC).", "r²SCAN relaxation of the glass in our DFT code, 6 runs (115 atoms): 159 to 598 s each on 16 vCPUs (AMD EPYC, Intel Xeon).", "levels of the glass in our DFT code, once with HSE06 and twice with dielectric-dependent PBE0, 6 runs (115 atoms): 374 to 650 s each on 16 vCPUs (AMD EPYC).", "melt and quench of the insulator on the channel with PET-MAD, 10 runs (250 atoms): 630 to 1,805 s each on 16 vCPUs (AMD EPYC, Intel Xeon).", "r²SCAN relaxation of the stack in our DFT code, 10 runs (250 atoms): 332 to 752 s each on 16 vCPUs (AMD EPYC, Intel Xeon)."]}